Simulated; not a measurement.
{"formula": "Li2TeS3", "space_group": "P2_1/c", "property": "spin–orbit splittings at the band edges", "method": {"name": "r²SCAN with spin–orbit coupling", "program": "dft", "known_error": "In our tests on 11 semiconductors with no atom heavier than tellurium, r²SCAN's split-off energies were typically 5% under the measured ones (in Carrier and Wei, arXiv:cond-mat/0403409), while its gaps are usually too narrow, and its spin splittings have had only one test against measurement (Sakano et al., arXiv:1205.3005)."}, "notes": ["The bands, and so the gap, were made self-consistent with spin–orbit coupling, with no atom moved.", "The crystal has an inversion, which with time reversal keeps every level twofold, so no band's spins are split.", "Coordinates of k are in the reciprocal axes of the conventional cell.", "The remaining notes are on the crystal's structure and ground state.", "The gap in r²SCAN is typically 20 to 30% too narrow, by our tests."], "structure": {"cell": {"a": 5.434, "b": 11.554, "c": 7.893, "beta": 91.65}, "sites": [["Li", "4e", 0.2357, 0.0862, 0.37], ["Li", "4e", 0.258, 0.7273, 0.3548], ["Te", "4e", 0.2837, 0.0874, 0.8172], ["S", "4e", 0.2294, 0.2445, 0.6238], ["S", "4e", 0.2561, 0.5718, 0.1303], ["S", "4e", 0.2826, 0.599, 0.6368]], "relaxed_in": "r²SCAN", "starting_structure": "a calculated one from the Materials Project"}, "values": {"r²SCAN_gap_without_the_coupling_eV": 1.37, "r²SCAN_gap_with_the_coupling_eV": 1.34, "valence_top_at": "near k = (0.46, 0, −0.15)", "conduction_bottom_at": "zone-boundary point k = (0.5, 0, 0)", "valence_spin_splitting_meV": 0, "valence_spin_splitting_coefficient_α_eV_Å": 0, "conduction_spin_splitting_meV": 0, "conduction_spin_splitting_coefficient_α_eV_Å": 0}, "measured": ["Measured: band gap 1.95 eV (powder, diffuse reflectance).", "Measured: optical gap 1.95 eV (at an unstated temperature, from the optical absorption spectrum)."], "ground_state": {"method": "r²SCAN", "program": "dft", "energy_above_hull_meV_per_atom": 0, "magnetic_order": "none"}, "notes_on_the_results": {"notes": ["Without the coupling, neither edge is a threefold level that lies clear of the other bands, so no split-off energy is given."]}, "run_times": {"this_property": ["r²SCAN+SOC single point with band energies (24 atoms, 24 k-points, with a search for the band edges over many further k-points): 24 s on 16 vCPUs (AMD EPYC)."]}}